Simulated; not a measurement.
{"material": "amorphous SiO₂/largely crystalline HfO₂ with an oxide layer of 50% Ca and 50% Ce, at 10.9×10¹⁴ cations/cm²", "family": "thinner and thicker dipole layers between amorphous silica and largely crystalline hafnia", "design": {"dopant": "Ca", "codopant": "Ce", "share": 50, "cations": 12}, "added_cations_1e14_per_cm2": {"Ca": 5.44, "Ce": 5.44}, "method": "Learned potentials made this structure. NEP89 quenched the two films, and PET-MAD relaxed them, and then, with every mass set to 25 u, melted the middle of the stack at 5000 K, held it at 3200 K for 4.5 ps, cooled it to 1400 K in 9 ps and then to 100 K, and relaxed it. r²SCAN at 500 eV (PAW, Γ point, dipole correction) then relaxed it for up to 12 steps, towards 0.12 eV/Å. Atoms tagged 0 stayed where the potentials put them, and those tagged 2 moved as one body. The undoped stacks' and crystalline oxides' values were calculated beforehand in the DFT code, with the same PAW files. A threshold shift is the vacuum step of a blank, which is the same stack with a layer of HfO₂, less this stack's. The blank's layer has as many cations as this one. What HSE06 adds to the blank is taken from a blank with eight. No cell was tested for whether bonds still join the silica to the hafnia.", "check_against_measurements": "At this dose the method failed its check. With La, Al and Y, mean shifts from the blank were 0.37 V off, where predicting no shift gives 0.29, though the three came out in the measured order. From the stack with no layer, which wasn't the check's zero, they were 0.20 V off. The measured values were interpolated or scaled from other doses, and the other elements and quantities are unchecked at this one. No measured shift was compared for Ca. No measured shift was compared for Ce.", "limits": "There is no silicon channel, gate metal or fixed charge, and the layer was put at the interface by hand. The potentials have no explicit long-range electrostatics. PET-MAD's energies favour large dipoles more than r²SCAN's do, so it probably exaggerates differences between layers. The slab's free faces can set its gap. The melt's height is fixed by an assumed volume for each oxide, which the added thickness mostly repeats.", "note": "This is one small glass. Its step scatters from glass to glass by 0.6 to 1.2 V, depending on the layer, so only the mean of many is a prediction. A state's shares are as the DFT code divides it among the atoms, and another division would give other shares.", "zero_of_the_shifts": "The blank only adds HfO₂ to HfO₂, which should shift nothing, yet its vacuum step lies 0.41 ± 0.05 V from that of the stack with no layer, for an unknown cause. So the zero of these shifts is unsure by about that much, and those from the blank were mostly more negative than the measured ones.", "threshold_shift_of_all_cells_V": {"mean": -0.842, "standard_error": 0.06, "cells": 122, "mean_from_the_stack_with_no_layer": -0.416}, "r2SCAN": {"vacuum_step_hafnia_less_silica_eV": -0.754, "slab_gap_eV": 1.218, "highest_filled_state_shares": {"O": 0.95, "Si": 0.0, "Hf": 0.04, "Ce": 0.0, "Ca": 0.0}, "lowest_empty_state_shares": {"O": 0.03, "Si": 0.0, "Hf": 0.0, "Ce": 0.97, "Ca": 0.0}, "threshold_shift_V": -1.116, "largest_force_left_eV_per_angstrom": 0.068, "dopants": {"Ca": {"effective_coordination_number": 5.07, "oxygen_bond_angstrom": 2.377, "share_of_its_oxygens_on_Si": 0.62, "share_of_its_oxygens_on_Hf": 0.42}, "Ce": {"effective_coordination_number": 5.3, "oxygen_bond_angstrom": 2.234, "share_of_its_oxygens_on_Si": 0.31, "share_of_its_oxygens_on_Hf": 0.66}}, "Si_O_Si_bridges": 41, "oxygens_on_one_Si": 15, "O_O_bonds": 0}, "structure_from_the_learned_potentials": {"cell_angstrom": [10.5, 10.5, 30.0], "elements": "O Si Si O Si Si O O O O O O O O Si Si O Si O O Si O Si O O O O O O O O O Si Si Si Si O Si O O O O O O O O O Si Si Si O O Si O Si Si Si O O Si O Si O O O O O O O O Si O O O O Hf O Hf Hf O O Hf O O Hf O O O O O O O O O Hf O O O O Hf Hf O Hf Hf Hf O O Hf O Hf O O Hf Hf Hf O Hf O Hf Hf O Hf O O O O O O O O O O O O Hf O O Hf O O Hf Hf O O O O O O O O O Ce O Ce Ca Ce O O O O O Ca O Ce O Ca Ca Ca Ce O Ca O O Ce", "tags": "001111010100100111101010100001111000001110011111100001000101111000001001212112212111211222221112121212211222212222211212111111122121111222211212111111111111111111111111111111", "positions_angstrom": [[3.792, 8.636, 7.49], [7.759, 6.128, 5.757], [9.667, 1.172, 9.238], [8.085, 7.917, 17.138], [0.043, 8.721, 8.773], [2.038, 9.584, 10.924], [2.529, 9.743, 5.561], [3.953, 5.084, 9.614], [0.84, 8.974, 7.364], [9.676, 7.353, 8.837], [9.82, 1.981, 7.892], [0.315, 0.647, 5.872], [1.123, 8.618, 10.002], [5.934, 2.507, 5.466], [5.158, 8.145, 8.231], [7.573, 1.595, 11.331], [3.858, 1.07, 17.799], [3.158, 1.227, 8.926], [2.954, 2.492, 9.884], [5.305, 6.587, 7.849], [0.033, 1.149, 11.869], [7.894, 6.068, 7.368], [5.626, 6.946, 11.187], [7.062, 10.428, 5.421], [6.301, 3.367, 9.378], [6.581, 5.103, 5.309], [7.075, 1.338, 7.618], [5.059, 8.904, 5.183], [7.426, 7.683, 5.348], [5.268, 8.065, 9.884], [3.005, 8.791, 11.924], [6.624, 1.018, 12.573], [7.324, 4.291, 10.284], [0.003, 4.905, 5.896], [1.467, 10.311, 6.645], [2.9, 5.617, 5.69], [6.392, 8.9, 7.488], [5.436, 4.038, 5.774], [4.31, 6.209, 11.79], [6.262, 6.327, 15.827], [8.332, 1.78, 9.841], [0.161, 3.307, 5.742], [8.515, 2.015, 5.57], [6.566, 5.679, 10.724], [1.065, 10.361, 12.013], [0.338, 1.547, 10.312], [4.749, 3.411, 16.643], [0.355, 2.176, 14.694], [6.102, 1.796, 8.838], [7.073, 1.446, 6.0], [10.377, 5.223, 7.494], [4.625, 1.343, 8.198], [3.629, 8.592, 5.854], [8.67, 4.86, 9.538], [6.535, 8.962, 5.849], [9.963, 1.967, 6.272], [4.356, 5.309, 8.114], [9.646, 1.256, 15.222], [9.2, 5.596, 5.174], [5.449, 1.405, 13.627], [3.085, 10.449, 10.006], [7.515, 6.41, 16.838], [9.634, 10.049, 9.028], [1.372, 5.433, 5.222], [4.016, 4.548, 5.103], [2.956, 5.472, 7.315], [5.168, 4.098, 7.389], [2.117, 0.875, 7.719], [8.952, 0.868, 12.013], [3.246, 7.139, 5.282], [9.157, 5.873, 8.347], [7.519, 3.291, 11.589], [4.25, 7.513, 24.897], [7.679, 1.956, 17.199], [0.752, 10.327, 24.852], [5.982, 5.167, 20.755], [0.434, 9.819, 17.465], [0.752, 3.707, 23.362], [4.252, 8.959, 23.375], [5.77, 10.067, 16.515], [6.004, 5.122, 22.881], [4.14, 2.482, 19.618], [5.93, 1.302, 19.079], [9.773, 1.354, 19.436], [4.251, 3.706, 23.365], [0.727, 9.479, 21.058], [2.995, 9.393, 16.186], [6.004, 10.372, 22.891], [0.751, 5.073, 24.837], [7.749, 10.326, 24.852], [7.754, 5.074, 24.838], [2.502, 5.121, 22.882], [7.693, 9.106, 21.215], [7.538, 6.448, 20.866], [2.685, 10.344, 20.822], [7.749, 2.269, 24.893], [4.47, 2.608, 13.095], [7.749, 7.514, 24.896], [9.64, 6.919, 19.572], [6.0, 6.369, 24.467], [9.331, 10.455, 20.762], [4.249, 2.267, 24.896], [0.752, 8.96, 23.378], [4.337, 9.354, 17.777], [2.378, 7.429, 16.044], [2.502, 2.592, 23.08], [9.502, 7.846, 23.086], [7.751, 8.96, 23.376], [9.5, 10.373, 22.896], [5.984, 10.405, 20.735], [6.0, 7.846, 23.084], [2.501, 10.373, 22.893], [9.501, 6.367, 24.468], [9.5, 1.125, 24.476], [2.501, 6.368, 24.467], [0.819, 7.131, 17.322], [0.623, 8.241, 19.004], [0.751, 2.269, 24.892], [9.429, 5.282, 20.732], [6.001, 1.121, 24.474], [5.799, 3.84, 19.211], [2.589, 5.282, 20.646], [4.038, 7.409, 17.36], [4.233, 3.866, 21.286], [0.75, 4.391, 21.191], [9.355, 4.267, 19.026], [7.821, 3.937, 21.213], [9.5, 2.594, 23.082], [4.255, 10.325, 24.849], [4.354, 1.136, 21.074], [4.252, 5.072, 24.838], [1.723, 6.903, 20.042], [2.572, 9.433, 18.992], [2.231, 1.551, 19.828], [5.718, 1.559, 16.907], [9.502, 5.121, 22.88], [5.999, 2.593, 23.081], [7.75, 3.708, 23.363], [2.502, 7.847, 23.085], [4.284, 9.17, 21.296], [7.69, 7.841, 19.373], [2.501, 1.124, 24.475], [1.335, 7.887, 14.329], [0.751, 7.513, 24.896], [4.608, 0.016, 13.711], [4.467, 6.17, 20.026], [2.99, 4.178, 18.98], [0.04, 3.732, 15.056], [6.151, 7.971, 12.296], [2.485, 5.344, 16.251], [7.67, 1.124, 20.986], [7.985, 2.579, 19.326], [1.827, 1.648, 15.202], [3.816, 3.869, 11.328], [2.393, 10.142, 14.149], [2.427, 6.772, 12.882], [6.217, 1.925, 14.941], [5.969, 9.041, 19.146], [6.207, 0.989, 10.267], [6.829, 6.151, 18.348], [9.149, 9.293, 19.131], [8.802, 10.193, 16.86], [0.786, 2.946, 17.501], [0.292, 4.844, 17.17], [8.623, 5.269, 16.454], [5.141, 9.864, 11.503], [3.121, 3.597, 14.906], [5.638, 8.172, 14.632], [4.616, 5.305, 17.677], [3.735, 7.032, 14.439], [8.214, 3.178, 15.334], [2.443, 4.575, 12.765], [0.509, 2.147, 13.024], [1.564, 0.989, 17.714]]}, "structure_after_r2SCAN": {"cell_angstrom": [10.5, 10.5, 30.0], "elements": "O Si Si O Si Si O O O O O O O O Si Si O Si O O Si O Si O O O O O O O O O Si Si Si Si O Si O O O O O O O O O Si Si Si O O Si O Si Si Si O O Si O Si O O O O O O O O Si O O O O Hf O Hf Hf O O Hf O O Hf O O O O O O O O O Hf O O O O Hf Hf O Hf Hf Hf O O Hf O Hf O O Hf Hf Hf O Hf O Hf Hf O Hf O O O O O O O O O O O O Hf O O Hf O O Hf Hf O O O O O O O O O Ce O Ce Ca Ce O O O O O Ca O Ce O Ca Ca Ca Ce O Ca O O Ce", "tags": "001111010100100111101010100001111000001110011111100001000101111000001001212112212111211222221112121212211222212222211212111111122121111222211212111111111111111111111111111111", "positions_angstrom": [[3.792, 8.636, 7.49], [7.759, 6.128, 5.757], [9.666, 1.183, 9.247], [8.053, 7.942, 17.14], [0.052, 8.724, 8.778], [2.032, 9.602, 10.932], [2.529, 9.743, 5.561], [3.974, 5.103, 9.622], [0.84, 8.974, 7.364], [9.684, 7.355, 8.836], [9.82, 1.981, 7.892], [0.315, 0.647, 5.872], [1.142, 8.623, 9.998], [5.934, 2.507, 5.466], [5.158, 8.145, 8.231], [7.561, 1.611, 11.33], [3.838, 1.093, 17.811], [3.158, 1.242, 8.924], [2.96, 2.531, 9.851], [5.305, 6.587, 7.849], [0.011, 1.16, 11.884], [7.894, 6.068, 7.368], [5.61, 6.958, 11.198], [7.062, 10.428, 5.421], [6.303, 3.38, 9.368], [6.581, 5.103, 5.309], [7.075, 1.338, 7.618], [5.059, 8.904, 5.183], [7.426, 7.683, 5.348], [5.253, 8.071, 9.886], [3.006, 8.826, 11.94], [6.607, 1.057, 12.578], [7.312, 4.309, 10.283], [0.003, 4.905, 5.896], [1.467, 10.311, 6.645], [2.9, 5.617, 5.69], [6.392, 8.9, 7.488], [5.436, 4.038, 5.774], [4.3, 6.212, 11.806], [6.249, 6.324, 15.838], [8.316, 1.765, 9.836], [0.161, 3.307, 5.742], [8.515, 2.015, 5.57], [6.559, 5.695, 10.731], [1.041, 10.369, 12.008], [0.317, 1.587, 10.333], [4.714, 3.432, 16.665], [0.347, 2.208, 14.723], [6.099, 1.804, 8.838], [7.073, 1.446, 6.0], [10.377, 5.223, 7.494], [4.625, 1.343, 8.198], [3.629, 8.592, 5.854], [8.667, 4.873, 9.544], [6.535, 8.962, 5.849], [9.963, 1.967, 6.272], [4.356, 5.309, 8.114], [9.649, 1.292, 15.279], [9.2, 5.596, 5.174], [5.446, 1.441, 13.646], [3.07, 10.484, 10.024], [7.49, 6.432, 16.863], [9.655, 10.057, 9.042], [1.372, 5.433, 5.222], [4.016, 4.548, 5.103], [2.956, 5.472, 7.315], [5.168, 4.098, 7.389], [2.117, 0.875, 7.719], [8.931, 0.862, 12.011], [3.246, 7.139, 5.282], [9.157, 5.873, 8.347], [7.515, 3.308, 11.578], [4.235, 7.557, 24.93], [7.657, 1.985, 17.22], [0.737, 10.372, 24.885], [5.975, 5.191, 20.792], [0.408, 9.839, 17.514], [0.737, 3.752, 23.395], [4.237, 9.003, 23.408], [5.753, 10.099, 16.532], [5.989, 5.167, 22.913], [4.131, 2.505, 19.656], [5.907, 1.334, 19.095], [9.779, 1.366, 19.442], [4.236, 3.751, 23.397], [0.709, 9.499, 21.063], [2.94, 9.452, 16.225], [5.988, 10.417, 22.923], [0.736, 5.117, 24.87], [7.734, 10.371, 24.884], [7.739, 5.118, 24.87], [2.487, 5.166, 22.914], [7.676, 9.14, 21.239], [7.514, 6.485, 20.892], [2.673, 10.371, 20.858], [7.734, 2.313, 24.926], [4.463, 2.64, 13.116], [7.734, 7.558, 24.928], [9.616, 6.96, 19.6], [5.985, 6.413, 24.5], [9.313, 10.487, 20.783], [4.234, 2.311, 24.928], [0.737, 9.005, 23.41], [4.315, 9.392, 17.81], [2.377, 7.484, 16.069], [2.487, 2.637, 23.113], [9.487, 7.89, 23.118], [7.736, 9.004, 23.409], [9.485, 10.417, 22.928], [5.972, 10.441, 20.767], [5.985, 7.89, 23.117], [2.486, 10.418, 22.926], [9.486, 6.412, 24.5], [9.485, 1.17, 24.509], [2.486, 6.413, 24.5], [0.828, 7.172, 17.345], [0.596, 8.281, 19.042], [0.736, 2.314, 24.924], [9.423, 5.321, 20.765], [5.986, 1.166, 24.507], [5.79, 3.868, 19.235], [2.57, 5.294, 20.69], [4.055, 7.461, 17.347], [4.224, 3.891, 21.311], [0.736, 4.411, 21.228], [9.39, 4.31, 19.055], [7.817, 3.98, 21.227], [9.485, 2.638, 23.114], [4.24, 10.369, 24.882], [4.344, 1.169, 21.111], [4.237, 5.117, 24.87], [1.691, 6.87, 20.009], [2.563, 9.451, 19.028], [2.228, 1.57, 19.849], [5.691, 1.591, 16.933], [9.487, 5.166, 22.912], [5.984, 2.638, 23.114], [7.735, 3.752, 23.395], [2.487, 7.892, 23.118], [4.272, 9.207, 21.32], [7.662, 7.872, 19.406], [2.486, 1.168, 24.508], [1.317, 7.9, 14.349], [0.736, 7.558, 24.929], [4.609, 0.05, 13.731], [4.456, 6.185, 20.052], [2.978, 4.202, 19.01], [0.042, 3.767, 15.077], [6.146, 7.98, 12.304], [2.483, 5.398, 16.263], [7.662, 1.163, 20.99], [7.98, 2.62, 19.344], [1.824, 1.683, 15.215], [3.796, 3.885, 11.34], [2.399, 10.18, 14.178], [2.434, 6.81, 12.913], [6.211, 1.961, 14.959], [5.946, 9.085, 19.171], [6.186, 1.008, 10.274], [6.806, 6.177, 18.369], [9.107, 9.331, 19.151], [8.76, 10.222, 16.918], [0.809, 3.002, 17.498], [0.275, 4.909, 17.21], [8.612, 5.297, 16.491], [5.141, 9.874, 11.531], [3.093, 3.634, 14.946], [5.679, 8.219, 14.704], [4.586, 5.332, 17.728], [3.743, 7.137, 14.461], [8.21, 3.213, 15.384], [2.464, 4.6, 12.786], [0.476, 2.151, 13.048], [1.53, 1.03, 17.751]]}, "run_times": ["melt and quench of 2 cells with the learned potential PET-MAD, 64 runs (174 atoms): 2,897 to 6,172 s each on 4 vCPUs (AMD EPYC, Intel Xeon).", "r²SCAN relaxation, 128 runs (174 atoms): 492 to 6,508 s each on 16 vCPUs (AMD EPYC, Intel Xeon).", "HSE06 single point, 3 runs (174 atoms): 1,021 to 1,399 s each on 16 vCPUs (Intel Xeon)."]}